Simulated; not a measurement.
{"formula": "Y2Fe3Al9", "space_group": "C2/c", "property": "relaxed structure and formation energy", "method": {"name": "r²SCAN", "program": "dft", "known_error": "On magnetic metals in our tests, it missed measured formation enthalpies by 0.08 eV per atom and volumes by 2% on average. Its competing phases and elements may have used any of our builds. Put on one zero, their energies agreed within 0.13 meV per atom in nine of ten, but about one magnetic run in fifty ended in another state."}, "notes": ["A learned potential took the relaxation's first steps, and DFT finished it. No distortion of lower symmetry was looked for, except any that an order of spins or orbitals brings, so the crystal may be unstable against one.", "The hull is built from a list of measured and predicted phases of these elements, in the same method. Most of those were relaxed by a learned potential and then loosely by DFT, which in a few left the potential's cell as it was.", "In our tests the cohesive energies of 22 transition metals missed by 0.4 eV per atom on average, and a compound carries its elements' errors in proportion.", "The states at the Fermi level are averaged over about 0.1 eV.", "A label such as Fe1 counts that element's sites, in the structure's order.", "The formation energy is relative to hcp Y (ferromagnetic in r²SCAN, unlike the real metal; the moments lower that metal by about 40 meV per Y atom), ferromagnetic bcc Fe and fcc Al.", "r²SCAN puts the magnetic metals Cr, Fe and Co too low in energy beside many of their compounds, so one that has been made can seem unstable, most of all where that element is among its competing phases. In our tests, the formation energies of CoSb, Co₂P, Zr₂Co, HfCo₂, FeGe, FeSi and Cr₃Si lay about 0.1 to 0.2 eV per atom above measured ones, but those of Pt's alloys with Cr or Fe (CrPt₃, FePt, FePt₃ and Fe₃Pt) lay about as far below.", "r²SCAN can give a metal moments that are too large, or that the real one lacks, and can choose the wrong order."], "values": {"formation_energy_eV_per_atom": -0.362, "energy_above_hull_meV_per_atom": 62, "cohesive_energy_eV_per_atom": 4.26, "band_gap_eV": 0.0, "states_at_fermi_level_per_eV_per_atom": 0.43, "unenhanced_sommerfeld_coefficient_mJ_per_K2_per_mol_of_atoms": 1.01, "density_g_per_cm3": 4.3, "volume_Å3_per_atom": 16.22, "magnetic_order": "antiferromagnetic", "kind_of_order_is_decided_in_this_method": true, "net_moment_μB_per_formula_unit": 0.0, "dimensions_of_bonding": 3, "is_polar": false, "nearest_neighbours_Å": {"Fe–Al": 2.5, "Y–Al": 3.01}, "neighbours": {"Y": "11 Al at 3.01 to 3.14 Å and 6 Fe at 3.28 to 3.51 Å", "Fe1": "8 Al (4 at 2.55, 2 at 2.56 and 2 at 2.58 Å) and 4 Y (2 at 3.38 and 2 at 3.40 Å)", "Fe2": "8 Al at 2.50 to 2.57 Å and 1 Y at 3.28 Å", "Al1": "2 Fe at 2.55 Å, 6 Al (4 at 2.77 and 2 at 2.93 Å) and 2 Y at 3.05 Å", "Al2 and Al5": "3 Fe at 2.50 to 2.58 Å, 5 Al at 2.67 to 2.88 Å and 3 Y at 3.01 to 3.06 Å", "Al3": "3 Fe (1 at 2.56 and 2 at 2.57 Å), 8 Al at 2.61 to 3.25 Å and 2 Y at 3.12 and 3.14 Å", "Al4": "2 Fe at 2.51 and 2.55 Å, 8 Al at 2.73 to 3.21 Å and 2 Y at 3.01 and 3.04 Å [distorted icosahedron]"}, "lowest_mixture_of_other_formulas": [{"formula": "YFe4Al8", "space_group": "I4/mmm", "share_of_atoms": 0.557, "formation_energy_eV_per_atom": -0.379, "structure_is_from": "the Materials Project"}, {"formula": "YAl2", "space_group": "Fd-3m", "share_of_atoms": 0.257, "formation_energy_eV_per_atom": -0.581, "structure_is_from": "the Materials Project"}, {"formula": "YFe3Al9", "space_group": "C2/m", "share_of_atoms": 0.186, "formation_energy_eV_per_atom": -0.344, "structure_is_from": "the Materials Project"}], "energy_above_that_mixture_meV_per_atom": 62}, "structure": {"cell": {"a": 13.082, "b": 7.363, "c": 10.406, "beta": 114.99}, "sites": [["Y", "8f", 0.1715, 0.0773, 0.2482], ["Fe", "4c", 0.25, 0.25, 0], ["Fe", "8f", 0.0863, 0.2402, 0.5046], ["Al", "4e", 0, 0.3558, 0.25], ["Al", "8f", 0.0599, 0.085, 0.9276], ["Al", "8f", 0.0963, 0.4152, 0.0449], ["Al", "8f", 0.105, 0.3183, 0.7486], ["Al", "8f", 0.2236, 0.4139, 0.4328]], "relaxed_in": "r²SCAN", "before_relaxation": {"source": "a calculated one from the Alexandria database", "space_group": "C2/c", "cell": {"a": 12.916, "b": 7.365, "c": 10.416, "beta": 114.43}, "sites": [["Y", "8f", 0.17, 0.0821, 0.2488], ["Fe", "4c", 0.25, 0.25, 0], ["Fe", "8f", 0.0864, 0.2415, 0.5014], ["Al", "4e", 0, 0.3622, 0.25], ["Al", "8f", 0.0602, 0.0838, 0.9306], ["Al", "8f", 0.097, 0.4159, 0.0452], ["Al", "8f", 0.1055, 0.3131, 0.7475], ["Al", "8f", 0.2258, 0.416, 0.4346]]}}, "notes_on_the_results": {"notes": ["Another structure of this formula, one built by analogy with a form of Y₂Co₃Al₉, in space group Cmcm, lies 3 meV per atom below the crystal, which counts as a tie, and has nearly the same volume."]}, "run_times": {"relaxation_and_ground_state": ["The learned potential PET-OMat, first guess at the structure, which DFT may not use (28 atoms): 8 s on 4 vCPUs (AMD EPYC).", "r²SCAN single point, 28 runs: from 8 s (28 atoms, 72 k-points, light settings) to 80 s (56 atoms, 100 k-points, spin-polarised) on 16 vCPUs, summing to 18 min.", "r²SCAN relaxation, 4 runs (spin-polarised): from 63 s (28 atoms, 100 k-points, 5 steps) to 2.2 min (28 atoms, 100 k-points, 6 steps) on 16 vCPUs (Intel Xeon), summing to 6.0 min.", "r²SCAN single point with band energies (56 atoms, 100 k-points, bands at 98 k-points, spin-polarised): 3.0 min on 16 vCPUs (Intel Xeon).", "Together these used 7.1 vCPU-hours."]}}